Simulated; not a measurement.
{"property": "core-level binding energies and their shifts (XPS)", "surface": "bare GaN(10-10)", "species": "CO (carbon monoxide), adsorbed whole. Its C is bonded to 1 Ga and 1 N of the surface.", "structure_from": "r²SCAN+rVV10 in our DFT code relaxed it, after a search with a learned potential. It's the lowest structure found in which the adsorbate stays whole, and its reactions, which may lead lower, weren't searched for. In that functional it lies at -0.72 eV from the clean slab and the free adsorbate.", "series": ["Core levels after adsorption of light diatomic gases on bare GaN(10-10), changing the molecule", "Core levels after adsorption of CO on the bare nonpolar faces of hexagonal semiconductors, changing the compound", "Core levels after adsorption of CO on GaN(10-10), changing how the surface is ended"], "slab": "The slab was cut from the bulk crystal, with 4 bilayers and a bare, relaxed back. The lowest 2 are held. Here its cell has 48 Ga, 48 N, C and O in all, on 0.99 nm², which makes 1.01 of the added species per nm².", "definition": "A binding energy is the energy that takes one electron out of that atom's core shell, with the other electrons relaxed and the nuclei held, as in the main line of an X-ray photoelectron spectrum (XPS). It counts from the clean face's vacuum level, with the substrate's own lines held where they are on the clean face, as spectra are aligned in practice. A measured spectrum counts from the sample's Fermi level, and so lies several eV lower, so it's the distances between the lines here, the substrate's included, that compare with one. A shift is this line less the other, so that a positive one is a higher binding energy. Its initial-state part is the change in the depth of the shell's Kohn–Sham level without a hole, and its final-state part is the rest, which is negative where the hole is better screened. Satellites, multiplets and vibrations are left out.", "method": "Plane-wave PAW DFT in VASP 6.6.1, in r²SCAN, HSE06 and PBEsol, all on that one structure, with a cutoff of 450 eV, real-space projectors, Gaussian smearing of 0.05 eV, the Γ point, and the Coulomb kernel cut off across the vacuum. The PAW files are Ga_d, N_GW, C and O. Each energy is the difference of two self-consistent total energies, with and without the hole (ΔSCF). The hole is spherical and has no spin, and the rest of the core is frozen. The runs have no spin. The electron leaves the slab. Our own classical correction turns the thin slab, with a hole in every cell, into a thick solid with one hole. It treats the hole as a charge in a layered dielectric (after Komsa and Pasquarello, Phys. Rev. Lett. 110, 095505, 2013), whose permittivity is the slab's own answer to a field in r²SCAN. With a hole the bands' fillings are held, with few or no empty bands, so VASP's warnings of too few bands and of their order are expected. The energy is minimised until a step gains under 3 meV, or for at most 16 steps (twice, if those still gain over 30), in PBEsol from the ground state's orbitals, and then in each other functional from the last one's. That aims at the state which grows out of the ground state, though where the hole pulls an empty level down, electrons can drift into it. Charges are Bader's, from critic2, and count the hole's own. They're only a rough guide to a shift, since a hole makes its atom's basin swell, and the border between two atoms of one element moves easily. So a species' gain of Bader electrons overstates what the hole draws from the slab, most of all where its atom is bonded to the surface. A bond here is a distance within about 0.4 Å of the sum of two covalent radii.", "scale": "The calculation gives only differences, so each functional is made to match one measured line of each element, which no shift depends on: C 1s at 290.84 eV in CH4 gas (as given by Wang and Chong, 2025); O 1s at 539.9 eV in H2O gas (as given by Ozaki et al., 2016); Ga 2p3/2 at 1116.4 eV from the Fermi level in gallium (as given by the X-Ray Data Booklet), with HSE06 made to match r²SCAN on GaMe3 gas instead; N 1s at 405.52 eV in NH3 gas (as given by Jana and Herbert, 2023). ", "known_errors": "Our lab check was on OH, water and small molecules on oxides, half of them on TiO₂. r²SCAN missed 14 measured shifts between two lines of one element in one sample by 0.30 eV on average, or 11% of their mean size (HSE06 by 0.31 eV and PBEsol by 0.29 eV), and by 1.1 at most, and had the right sign in 14 of the 14 of 0.2 eV or more. It missed 4 distances between lines of unlike elements by 0.34 eV on average, or 0.16% (HSE06 by 0.26 eV and PBEsol by 0.53 eV), and by 0.5 at most. That met our own marks. It had no case like this one, with such a species on this sort of substrate, so these values' errors may be larger. The scale of Ga is set in a metallic crystal, and carries over to other materials less well. On such scales r²SCAN's binding energies of gases were off from measurements by -0.1 to +0.1 eV for Sn, -1.2 to -0.3 eV for Ti, -1.1 to -0.3 eV for Cr, +0.3 to +0.4 eV for Fe and +0.2 to +0.9 eV for Co (at most 0.3%), and no other element was tested. A distance between such a line and another element's has that error too, and shifts between like compounds should be surer. On the molecules by which we chose the PAW files, r²SCAN's shifts differed on average from those of all-electron PySCF, whose whole core relaxes, by 0.05 eV for C (1%; 10 molecules; 0.03 eV in the final-state part alone), 0.03 eV for O (2%; 8 molecules; 0.05 eV in the final-state part alone), 0.04 eV for Ga (2%; 4 molecules; 0.29 eV in the final-state part alone) and 0.04 eV for N (1%; 8 molecules; 0.02 eV in the final-state part alone). In tests on a few insulators and semiconductors, a line moved by 0.03 eV on average and 0.16 at most with the holes twice as far apart, at the same coverage (21 holes, in PBEsol); by 0.03 eV on average and 0.10 at most with a thicker slab (9 holes, in PBEsol); by 0.01 eV on average and 0.08 at most with a finer k-mesh (15 holes, in PBEsol); by 0.03 eV on average and 0.13 at most with a cutoff of 600 eV and exact projectors (9 holes, in r²SCAN). Between our thin slabs of one compound, the distance of the substrate's own lines from each other varies by up to about 0.4 eV (0.7 in SrTiO₃). No shift of a surface species from a free molecule was checked against measurements, and such a one also has the error of the face's vacuum level. The lines are for this coverage, and include the field of the species in the other cells. In three PBEsol tests outside metals, a quarter of the coverage moved a line by 0.14 to 0.37 eV, or 14 to 27% of the species' change to the vacuum level. A line also depends on its structure: bonds 0.02 Å shorter moved one molecule's Hf 4f by 0.22 eV.", "substrate": {"about": "Its own lines are of a hole on one atom near the clean slab's middle, which is only 5 Å under its outermost atoms, moved by their initial-state shifts to the mean of that element's atoms there.", "binding_energy_eV": {"Ga 2p3/2": {"r²SCAN": 1121.56, "HSE06": 1121.52, "PBEsol": 1121.49}, "N 1s": {"r²SCAN": 401.79, "HSE06": 401.79, "PBEsol": 402.08}}, "electronic_permittivity_in_the_slab's_middle_in_r²SCAN": 6.1, "change_of_the_vacuum_level_from_the_clean_face's_in_r²SCAN_eV": 0.64}, "lines": [{"line": "C 1s", "atom": "C1", "which_is": "C in CO, bonded to O, and to N and Ga of the surface", "atoms_like_it_with_itself": 1, "bond_lengths_ang": {"O": [1.19], "surface N": [1.38], "surface Ga": [2.0]}, "height_over_the_clean_face's_outermost_heavy_atom_ang": 1.2, "binding_energy_eV": {"r²SCAN": 291.51, "HSE06": 291.57, "PBEsol": 291.57}, "shifts": [{"from": "free CO's C bonded to O", "eV": {"r²SCAN": -4.83, "HSE06": -4.95, "PBEsol": -4.82}, "initial-state_part_in_r²SCAN_eV": 0.12, "final-state_part_in_r²SCAN_eV": -4.95}], "in_r²SCAN": {"bader_charge_without_and_with_the_hole_e": [1.27, 0.28], "species'_gain_of_bader_electrons_with_the_hole": 1.26, "correction_for_the_hole's_images_already_included_eV": 3.17}}, {"line": "O 1s", "atom": "O2", "which_is": "O in CO, bonded to C", "atoms_like_it_with_itself": 1, "bond_lengths_ang": {"C": [1.19]}, "height_over_the_clean_face's_outermost_heavy_atom_ang": 2.3, "binding_energy_eV": {"r²SCAN": 535.91, "HSE06": 535.75, "PBEsol": 536.09}, "shifts": [{"from": "free CO's O bonded to C", "eV": {"r²SCAN": -6.74, "HSE06": -6.85, "PBEsol": -6.65}, "initial-state_part_in_r²SCAN_eV": -2.7, "final-state_part_in_r²SCAN_eV": -4.04}], "in_r²SCAN": {"bader_charge_without_and_with_the_hole_e": [-1.14, -0.68], "species'_gain_of_bader_electrons_with_the_hole": 0.68, "correction_for_the_hole's_images_already_included_eV": 3.28}}, {"line": "Ga 2p3/2", "atom": "Ga3", "which_is": "surface Ga bonded to 3 N, and to C of the species", "atoms_like_it_with_itself": 1, "bond_lengths_ang": {"N": [1.94, 1.94, 2.23], "species C": [2.0]}, "height_over_the_clean_face's_outermost_heavy_atom_ang": 0.1, "binding_energy_eV": {"r²SCAN": 1121.92, "HSE06": 1121.95, "PBEsol": 1121.85}, "shifts": [{"from": "the substrate's own line", "eV": {"r²SCAN": 0.36, "HSE06": 0.44, "PBEsol": 0.35}, "initial-state_part_in_r²SCAN_eV": 0.5, "final-state_part_in_r²SCAN_eV": -0.14}], "in_r²SCAN": {"bader_charge_without_and_with_the_hole_e": [1.29, 1.52], "correction_for_the_hole's_images_already_included_eV": 3.06}}, {"line": "N 1s", "atom": "N4", "which_is": "surface N bonded to 3 Ga, and to C of the species", "atoms_like_it_with_itself": 1, "bond_lengths_ang": {"Ga": [1.92, 1.92, 2.23], "species C": [1.38]}, "height_over_the_clean_face's_outermost_heavy_atom_ang": 0.0, "binding_energy_eV": {"r²SCAN": 402.01, "HSE06": 401.89, "PBEsol": 402.3}, "shifts": [{"from": "the substrate's own line", "eV": {"r²SCAN": 0.22, "HSE06": 0.1, "PBEsol": 0.22}, "initial-state_part_in_r²SCAN_eV": -0.09, "final-state_part_in_r²SCAN_eV": 0.31}], "in_r²SCAN": {"bader_charge_without_and_with_the_hole_e": [-1.52, -1.31], "correction_for_the_hole's_images_already_included_eV": 3.06}}], "agreement_of_the_functionals": {"shifts_whose_sign_they_agree_on": 4, "shifts_whose_sign_they_disagree_on": 0, "their_mean_span": "0.13 eV, or 4% of the shifts' mean size"}, "clean_face's_top_atoms'_binding_energies_in_r²SCAN_eV": ["N bonded to 3 Ga, 0.0 Å deep: 400.98", "Ga bonded to 3 N, 0.3 Å deep: 1122.21", "Ga bonded to 4 N, 0.8 Å deep: 1121.22", "N bonded to 4 Ga, 0.9 Å deep: 402.21"], "structure": {"about": "In Å, with z along the outward normal. The atoms with lines are numbered, and the rest of the species and the slab's nearest atoms follow.", "cell_ang": [[10.845, 0.0, 0.0], [-4.937, 9.095, 0.0], [0.0, 0.0, 22.0]], "atoms": ["C1 0.00 0.00 0.00", "O2 -0.23 0.42 1.09", "Ga3 0.80 -1.48 -1.09", "N4 -0.26 0.48 -1.26", "Ga -1.97 0.19 -2.08", "Ga 0.91 1.76 -2.08", "N -0.36 -2.64 -2.10", "N 2.41 -1.14 -2.10", "N -2.70 4.97 -1.24", "Ga -4.39 4.73 -2.04", "Ga -1.57 6.26 -2.04", "N -2.85 1.92 -2.11", "N -0.05 3.44 -2.11", "N -1.61 -0.33 -3.94", "N 1.16 1.17 -3.94", "N -3.00 -1.11 -1.22", "N 2.57 1.91 -1.22", "Ga -2.14 -2.69 -1.47", "Ga 3.42 0.33 -1.47", "Ga -0.67 -2.04 -3.96", "Ga 2.08 -0.55 -3.96", "Ga -1.84 3.39 -1.46"]}, "run_times": ["the ground state of a slab in VASP, in PBEsol and then r²SCAN and then HSE06, with its answer to a field (98 atoms): 1,596 s on 16 vCPUs (AMD EPYC).", "a core hole of a slab in VASP, in PBEsol and then r²SCAN and then HSE06, 4 runs (98 atoms): 889 to 1,491 s each on 16 vCPUs (AMD EPYC, Intel Xeon)."]}